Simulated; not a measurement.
{"material": "amorphous SiO₂/largely crystalline HfO₂ with an oxide layer of 75% Zr and 25% Gd", "family": "dipole layers between amorphous silica and largely crystalline hafnia", "design": {"dopant": "Gd", "codopant": "Zr", "share": 75}, "added_cations_1e14_per_cm2": {"Gd": 1.81, "Zr": 5.44}, "method": "Learned potentials made this structure. NEP89 quenched the two films, and PET-MAD relaxed them, and then, with every mass set to 25 u, melted the middle of the stack at 5000 K, held it at 3200 K for 4.5 ps, cooled it to 1400 K in 9 ps and then to 100 K, and relaxed it. r²SCAN in VASP at 420 eV (PAW, Γ point, dipole correction) then relaxed it for up to 12 steps, towards 0.12 eV/Å. Atoms tagged 0 stayed where the potentials put them, and those tagged 2 moved as one body. A threshold shift is the vacuum step of a blank, which is the same stack with a layer of HfO₂, less this stack's. The learned potential is poor for open 4f shells, so it melted Y in place of Gd, and only the DFT relaxation tells the two apart. There Gd is trivalent, with its 4f electrons held in the core, so their levels are left out of the gap. Our DFT code has no PAW file of Eu, Gd or Yb with 4f in the core, so VASP calculated these cells. The undoped ones are our DFT code's.", "check_against_measurements": "This method missed its check: for six elements, differences between mean shifts were 0.32 V off, where 0.25 was allowed and predicting no change gives 0.44. That supports a large change's direction, and not its size. The other quantities are unchecked. Measured with Gd alone, in other stacks: about −0.35 V from a cap of unknown dose, though +0.11 V without the gate's silicon overlayer (Caraveo-Frescas et al., Applied Physics Letters, 2012). No measured shift was compared for Zr.", "limits": "There is no silicon channel, gate metal or fixed charge, and the layer was put at the interface by hand. The potentials have no explicit long-range electrostatics. PET-MAD's energies favour large dipoles more than r²SCAN's do, so it probably exaggerates differences between layers. The slab's free faces can set its gap. The melt's height is fixed by an assumed volume for each oxide, which the added thickness mostly repeats.", "note": "This is one small glass. Its step scatters from glass to glass by 0.6 to 1.2 V, depending on the layer, so only the mean of many is a prediction. A state's shares are of its weight inside VASP's PAW spheres, and another division would give other shares.", "zero_of_the_shifts": "The blank only adds HfO₂ to HfO₂, which should shift nothing, yet its vacuum step lies 0.26 ± 0.05 V from that of the stack with no layer, for an unknown cause. So the zero of these shifts is unsure by about that much, and those from the blank were mostly more negative than the measured ones. This layer's mean shift is negative from the blank and positive from the stack with no layer, so the calculation doesn't show which way it moves a threshold.", "threshold_shift_of_all_cells_V": {"mean": -0.094, "standard_error": 0.072, "cells": 128, "mean_from_the_stack_with_no_layer": 0.171}, "r2SCAN": {"vacuum_step_hafnia_less_silica_eV": -1.874, "slab_gap_eV": 4.17, "highest_filled_state_shares": {"Si": 0.01, "O": 0.97, "Hf": 0.0, "Zr": 0.02, "Gd": 0.0}, "lowest_empty_state_shares": {"Si": 0.0, "O": 0.14, "Hf": 0.86, "Zr": 0.0, "Gd": 0.0}, "threshold_shift_V": 0.091, "largest_force_left_eV_per_angstrom": 0.109, "dopants": {"Gd": {"effective_coordination_number": 6.18, "oxygen_bond_angstrom": 2.315, "share_of_its_oxygens_on_Si": 0.38, "share_of_its_oxygens_on_Hf": 0.69}, "Zr": {"effective_coordination_number": 5.04, "oxygen_bond_angstrom": 2.062, "share_of_its_oxygens_on_Si": 0.5, "share_of_its_oxygens_on_Hf": 0.42}}, "Si_O_Si_bridges": 40, "oxygens_on_one_Si": 16, "O_O_bonds": 0}, "structure_from_the_learned_potentials": {"cell_angstrom": [10.5, 10.5, 29.0], "elements": "Si Si Si O O Si O Si O O O O O Si O Si O Si O O O Si O O Si O O O O O Si Si Si O Si Si O Si O O O O Si O Si O O O O O Si Si O O O Si Si O O O Si O O Si O O O O O O O O O O Hf O Hf Hf Hf O O Hf O O O O O O Hf Hf O Hf Hf O O Hf Hf O O Hf Hf Hf O O O Hf O Hf O Hf Hf O O O O O Hf O O Hf O O O O O O O O O O Hf O O O O O Hf O O Hf O O O Hf O Zr Zr O O Zr O O Zr O Zr Gd O O Gd Zr O O O O O O O", "tags": "01111111100001010101110111110010001100111110011111000000000100001001011121112222112112211221212212122121211122121112112211112121121122212122222111111111111111111111111", "positions_angstrom": [[6.223, 4.49, 6.388], [5.706, 4.333, 9.368], [8.359, 4.555, 10.532], [4.675, 4.605, 12.789], [9.651, 8.086, 14.436], [2.652, 5.336, 9.644], [1.275, 4.657, 9.091], [9.946, 6.853, 11.643], [9.395, 5.791, 10.607], [4.187, 0.811, 5.737], [7.568, 8.087, 5.839], [6.368, 3.982, 7.916], [7.666, 4.291, 5.64], [0.766, 5.496, 14.242], [9.73, 7.758, 7.32], [5.423, 0.079, 11.345], [4.166, 2.169, 7.932], [10.487, 3.322, 16.084], [9.373, 4.705, 7.575], [10.092, 1.896, 15.564], [4.384, 9.857, 12.456], [2.939, 9.004, 12.385], [4.89, 8.663, 6.193], [2.776, 6.094, 18.162], [7.41, 9.961, 15.352], [8.737, 7.843, 12.066], [6.437, 9.617, 10.483], [5.923, 1.235, 12.344], [3.679, 10.112, 8.031], [10.27, 10.38, 7.048], [6.905, 9.455, 8.88], [9.988, 9.17, 8.062], [6.169, 7.696, 6.648], [6.127, 0.39, 8.213], [8.251, 7.888, 13.602], [3.115, 4.351, 12.561], [9.416, 6.224, 5.291], [9.2, 7.764, 5.786], [9.332, 3.476, 9.734], [2.559, 5.106, 11.25], [3.12, 7.644, 13.218], [0.519, 7.754, 10.887], [1.669, 8.158, 9.838], [8.571, 9.499, 8.739], [10.389, 3.931, 8.587], [6.984, 5.226, 9.938], [5.6, 3.188, 10.484], [7.977, 3.865, 11.936], [2.46, 6.9, 9.232], [7.222, 1.019, 15.069], [9.216, 4.729, 5.944], [3.746, 9.859, 6.411], [6.428, 7.874, 8.272], [5.076, 3.48, 5.782], [2.205, 9.547, 5.87], [0.645, 10.102, 5.715], [0.906, 2.618, 6.045], [0.977, 9.071, 8.682], [0.717, 1.18, 5.243], [4.174, 4.964, 9.155], [3.995, 2.358, 6.311], [5.842, 6.102, 6.35], [2.51, 2.918, 5.919], [4.596, 0.791, 8.694], [4.389, 0.739, 10.277], [0.59, 2.769, 7.665], [10.373, 3.712, 5.368], [2.716, 8.938, 10.794], [10.183, 8.895, 5.02], [6.647, 3.752, 14.491], [10.232, 4.449, 14.912], [2.272, 4.947, 13.874], [9.854, 4.677, 22.158], [6.927, 1.473, 18.008], [8.288, 4.982, 18.299], [6.4, 6.092, 18.27], [1.104, 0.542, 22.451], [6.353, 8.45, 23.548], [2.849, 3.204, 23.55], [6.353, 9.924, 22.159], [2.159, 1.27, 15.1], [9.752, 2.041, 19.833], [6.353, 1.952, 21.966], [1.151, 0.712, 20.337], [10.15, 6.116, 18.269], [4.601, 1.907, 23.923], [1.103, 1.912, 23.923], [9.895, 3.731, 17.583], [6.425, 2.148, 19.823], [9.853, 3.206, 23.551], [2.854, 9.927, 22.165], [1.212, 4.661, 18.507], [6.35, 3.202, 23.55], [1.023, 8.538, 20.039], [1.103, 7.16, 23.924], [9.856, 8.455, 23.552], [4.604, 9.63, 17.454], [2.854, 1.954, 21.965], [7.349, 9.202, 13.913], [4.603, 0.54, 22.45], [4.601, 5.788, 22.444], [9.83, 7.41, 19.89], [6.356, 7.2, 21.961], [4.577, 1.123, 20.221], [8.099, 1.907, 23.922], [1.036, 9.93, 18.474], [6.412, 9.394, 16.496], [2.733, 1.954, 19.844], [8.104, 7.157, 23.917], [1.102, 5.793, 22.448], [6.471, 7.351, 19.871], [1.099, 4.354, 23.977], [5.484, 3.814, 19.524], [8.24, 3.367, 19.625], [8.344, 6.4, 16.502], [4.602, 4.348, 23.972], [3.144, 2.304, 16.549], [1.185, 5.961, 20.284], [9.859, 1.956, 21.967], [2.854, 8.452, 23.55], [3.717, 8.835, 15.852], [3.05, 3.56, 18.649], [7.257, 4.006, 16.905], [8.076, 0.827, 20.356], [8.101, 4.35, 23.973], [4.547, 2.062, 14.8], [9.856, 9.927, 22.164], [8.187, 5.992, 20.208], [8.128, 8.507, 20.052], [6.352, 4.674, 22.158], [2.712, 7.347, 19.825], [5.8, 8.972, 18.964], [4.604, 7.155, 23.917], [2.852, 7.204, 21.964], [9.864, 7.206, 21.964], [0.902, 3.257, 19.88], [8.102, 5.789, 22.446], [4.549, 6.408, 20.204], [2.85, 4.676, 22.162], [8.103, 0.538, 22.451], [4.605, 9.597, 23.975], [8.102, 9.599, 23.976], [1.105, 9.602, 23.98], [4.617, 4.996, 18.236], [8.849, 9.715, 16.102], [6.722, 5.508, 15.461], [6.182, 3.263, 12.479], [7.391, 6.58, 13.944], [9.79, 8.621, 18.224], [9.948, 7.669, 16.415], [4.64, 3.733, 16.685], [2.832, 2.74, 12.492], [6.252, 2.352, 16.162], [3.037, 8.957, 18.63], [3.248, 7.136, 15.148], [0.321, 10.488, 14.928], [9.931, 0.727, 18.377], [0.991, 9.238, 16.513], [7.979, 10.016, 18.366], [3.396, 1.175, 13.524], [0.113, 6.087, 12.907], [1.163, 6.586, 15.438], [4.845, 6.214, 15.844], [4.659, 1.052, 17.093], [2.274, 1.078, 18.031], [1.552, 3.666, 16.55], [1.953, 10.052, 13.157]]}, "structure_after_r2SCAN": {"cell_angstrom": [10.5, 10.5, 29.0], "elements": "Si Si Si O O Si O Si O O O O O Si O Si O Si O O O Si O O Si O O O O O Si Si Si O Si Si O Si O O O O Si O Si O O O O O Si Si O O O Si Si O O O Si O O Si O O O O O O O O O O Hf O Hf Hf Hf O O Hf O O O O O O Hf Hf O Hf Hf O O Hf Hf O O Hf Hf Hf O O O Hf O Hf O Hf Hf O O O O O Hf O O Hf O O O O O O O O O O Hf O O O O O Hf O O Hf O O O Hf O Zr Zr O O Zr O O Zr O Zr Gd O O Gd Zr O O O O O O O", "tags": "01111111100001010101110111110010001100111110011111000000000100001001011121112222112112211221212212122121211122121112112211112121121122212122222111111111111111111111111", "positions_angstrom": [[6.223, 4.49, 6.388], [5.727, 4.361, 9.368], [8.378, 4.601, 10.528], [4.746, 4.691, 12.785], [9.82, 8.186, 14.428], [2.67, 5.356, 9.6], [1.276, 4.672, 9.087], [10.033, 6.874, 11.626], [9.416, 5.834, 10.607], [4.187, 0.811, 5.737], [7.568, 8.087, 5.839], [6.368, 3.982, 7.916], [7.666, 4.291, 5.64], [0.854, 5.546, 14.234], [9.73, 7.758, 7.32], [5.499, 0.098, 11.331], [4.166, 2.169, 7.932], [10.651, 3.381, 16.128], [9.373, 4.705, 7.575], [10.254, 1.95, 15.621], [4.491, 9.851, 12.436], [3.046, 9.008, 12.348], [4.89, 8.663, 6.193], [2.924, 6.202, 18.145], [7.527, 10.003, 15.339], [8.885, 7.937, 12.045], [6.489, 9.625, 10.472], [5.957, 1.267, 12.344], [3.679, 10.112, 8.031], [10.27, 10.38, 7.048], [6.914, 9.458, 8.865], [9.988, 9.17, 8.062], [6.169, 7.696, 6.648], [6.127, 0.39, 8.213], [8.424, 7.978, 13.586], [3.192, 4.416, 12.517], [9.416, 6.224, 5.291], [9.2, 7.764, 5.786], [9.34, 3.499, 9.748], [2.611, 5.168, 11.217], [3.232, 7.653, 13.193], [0.664, 7.708, 10.893], [1.747, 8.171, 9.801], [8.571, 9.499, 8.739], [10.389, 3.931, 8.587], [7.014, 5.263, 9.906], [5.641, 3.244, 10.519], [7.994, 3.937, 11.945], [2.508, 6.915, 9.148], [7.33, 1.064, 15.092], [9.216, 4.729, 5.944], [3.746, 9.859, 6.411], [6.428, 7.874, 8.272], [5.076, 3.48, 5.782], [2.205, 9.547, 5.87], [0.645, 10.102, 5.715], [0.906, 2.618, 6.045], [0.977, 9.071, 8.682], [0.717, 1.18, 5.243], [4.195, 4.965, 9.127], [3.995, 2.358, 6.311], [5.842, 6.102, 6.35], [2.51, 2.918, 5.919], [4.596, 0.791, 8.694], [4.442, 0.766, 10.284], [0.59, 2.769, 7.665], [10.373, 3.712, 5.368], [2.813, 8.942, 10.752], [10.183, 8.895, 5.02], [6.769, 3.828, 14.502], [10.372, 4.481, 14.939], [2.358, 5.004, 13.844], [10.008, 4.791, 22.147], [6.969, 1.553, 18.014], [8.427, 5.052, 18.309], [6.551, 6.169, 18.262], [1.259, 0.656, 22.44], [6.508, 8.565, 23.536], [3.004, 3.318, 23.539], [6.508, 10.038, 22.147], [2.312, 1.31, 15.024], [9.905, 2.12, 19.838], [6.507, 2.066, 21.954], [1.302, 0.81, 20.343], [10.3, 6.195, 18.304], [4.756, 2.022, 23.912], [1.258, 2.026, 23.912], [10.05, 3.842, 17.596], [6.57, 2.251, 19.827], [10.008, 3.32, 23.539], [3.009, 10.041, 22.153], [1.369, 4.758, 18.537], [6.505, 3.317, 23.538], [1.175, 8.618, 20.033], [1.258, 7.274, 23.912], [10.011, 8.569, 23.541], [4.734, 9.611, 17.398], [3.008, 2.069, 21.953], [7.5, 9.28, 13.883], [4.758, 0.655, 22.438], [4.755, 5.903, 22.432], [9.98, 7.501, 19.884], [6.511, 7.315, 21.95], [4.72, 1.246, 20.228], [8.254, 2.022, 23.91], [1.187, 10.018, 18.48], [6.516, 9.38, 16.435], [2.874, 2.068, 19.85], [8.259, 7.272, 23.906], [1.257, 5.908, 22.436], [6.607, 7.412, 19.858], [1.254, 4.469, 23.965], [5.693, 3.928, 19.502], [8.398, 3.434, 19.598], [8.528, 6.475, 16.519], [4.756, 4.463, 23.96], [3.266, 2.287, 16.487], [1.353, 6.058, 20.291], [10.014, 2.071, 21.955], [3.008, 8.567, 23.539], [3.809, 8.745, 15.862], [3.203, 3.751, 18.822], [7.391, 4.086, 16.908], [8.222, 0.928, 20.354], [8.256, 4.464, 23.961], [4.672, 2.181, 14.71], [10.01, 10.041, 22.152], [8.334, 6.075, 20.208], [8.262, 8.569, 20.04], [6.507, 4.788, 22.147], [2.863, 7.439, 19.811], [5.927, 9.004, 18.93], [4.759, 7.27, 23.905], [3.006, 7.318, 21.952], [10.018, 7.32, 21.953], [1.02, 3.338, 19.869], [8.256, 5.903, 22.434], [4.693, 6.487, 20.202], [3.005, 4.791, 22.15], [8.258, 0.653, 22.439], [4.76, 9.712, 23.964], [8.256, 9.713, 23.964], [1.26, 9.717, 23.969], [4.756, 5.066, 18.225], [8.955, 9.747, 16.116], [6.912, 5.585, 15.461], [6.22, 3.311, 12.517], [7.585, 6.659, 13.947], [9.962, 8.71, 18.239], [10.103, 7.76, 16.426], [4.726, 3.695, 16.766], [2.936, 2.8, 12.444], [6.362, 2.432, 16.147], [3.174, 9.06, 18.635], [3.389, 7.061, 15.105], [0.435, 10.55, 14.858], [10.087, 0.812, 18.394], [1.123, 9.363, 16.521], [8.107, 10.096, 18.359], [3.553, 1.226, 13.443], [0.148, 6.1, 12.914], [1.278, 6.642, 15.417], [4.994, 6.162, 15.87], [4.76, 0.994, 16.933], [2.421, 1.203, 18.044], [1.728, 3.7, 16.597], [2.083, 10.085, 13.106]]}, "run_times": ["melt and quench of 2 cells with the learned potential PET-MAD, 64 runs (167 atoms): 2,199 to 8,080 s each on 4 vCPUs (AMD EPYC, Intel Xeon).", "r²SCAN relaxation in VASP, 128 runs (167 atoms): 835 to 5,429 s each on 16 vCPUs (AMD EPYC, Intel Xeon).", "HSE06 single point in VASP, 4 runs (167 atoms): 1,705 to 3,071 s each on 16 vCPUs (AMD EPYC, Intel Xeon)."]}